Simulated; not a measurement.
{"formula": "Mg2SnVO6", "space_group": "P1", "property": "refractive index and optical absorption", "method": {"name": "r²SCAN+U by independent particles, moved to HSE06's gap, without excitons, local fields, phonons or spin–orbit coupling", "program": "dft", "known_error": "We have no test on magnets, and in our tests on 54 other crystals with direct gaps over 1.2 eV, it missed the refractive index measured below the gap by 3% on average."}, "notes": ["The onsets share the error of HSE06's gap. In our tests on seven magnetic oxides of Ti or V, HSE06's gap was 0.9 to 2.2 eV wider than the measured one.", "Coordinates of k are in the reciprocal axes of the conventional cell.", "The remaining notes are on the crystal's structure and ground state.", "r²SCAN+U can choose the wrong magnetic order, or give one to a crystal that really has none.", "A U can give moments to a compound with one d electron that really has none, as it does the metal SrVO₃, and VO₂, whose ions really pair."], "caution": "Some of these results are doubtful; see the notes after them.", "structure": {"cell": {"a": 5.107, "b": 5.133, "c": 5.451, "alpha": 62.19, "beta": 62.4, "gamma": 60.71}, "sites": [["Mg", "1a", 0, 0, 0], ["Mg", "1a", 0.4945, 0.5075, 0.5037], ["Sn", "1a", 0.791, 0.7901, 0.6346], ["V", "1a", 0.2914, 0.2998, 0.1275], ["O", "1a", 0.088, 0.4002, 0.8375], ["O", "1a", 0.1776, 0.9257, 0.3249], ["O", "1a", 0.3938, 0.6885, 0.8293], ["O", "1a", 0.5479, 0.2015, 0.32], ["O", "1a", 0.6745, 0.0974, 0.8292], ["O", "1a", 0.9088, 0.5825, 0.3209]], "relaxed_in": "r²SCAN+U (U = 1 eV on V)", "starting_structure": "a calculated one from the Alexandria database"}, "values": {"refractive_index_at_long_wavelengths": 2.02, "electronic_permittivity": 4.08, "refractive_index_at_589_nm": 2.09, "refractive_index_at_589_nm_by_polarisation": {"at 48° from c": 2.04, "at 21° from b": 2.07, "at 23° from a": 2.14}, "birefringence_at_long_wavelengths": 0.091, "birefringence_at_589_nm": 0.1, "abbe_number": 17, "onset_of_direct_absorption_at_1_per_μm_eV": 2.98, "onset_above_band_gap_eV": 0.26, "onset_of_direct_absorption_at_10_per_μm_eV": 3.1, "direct_absorption_at_589_nm_per_μm": 0, "efficiency_of_an_ideal_solar_cell_0.5_μm_thick_by_direct_absorption_percent": 3.5}, "ground_state": {"method": "r²SCAN+U", "program": "dft", "energy_above_hull_meV_per_atom": 52, "magnetic_order": "ferromagnetic"}, "notes_on_the_results": {"notes": ["Every transition is moved up by 1.61 eV, which makes the least direct gap 2.89 eV, as in HSE06. The band gap in HSE06 is 2.72 eV, and without phonons nothing is absorbed between the two.", "The transition across r²SCAN+U's least direct gap, at the zone-boundary point k = (0.5, 0, 0.5), is weak: its Kane energy 2|p|²/m is 0.02 eV, as a mean over polarisations. No transition at that point up to 3.0 eV higher has a mean Kane energy of 1 eV.", "Some polarisation reaches 1 per μm at 2.92 eV, and at 3.02 eV all of them do, a spread of 0.10 eV. The first polarisation lies at 60° from c and the last at 20° from a, 88° apart.", "Up to 10 eV, the mean ε₂, smoothed, has peaks of 1.0 at 3.2 eV, 3.2 at 5.5 eV and 5.3 at 7.8 eV.", "Sunlight (AM1.5G) offers 3.8 mA/cm² above the band gap of 2.72 eV, of which a film 500 nm thick on a mirror, with no reflection at its front, absorbs 1.6 by direct transitions. With only the radiative loss of a perfect absorber with that gap, a film's efficiency would be 3.5%. That is as uncertain as the absorption near the edge.", "The shift exceeds the gap that it corrects, so the strength of the absorption near the edge is uncertain. Where that absorption is strong, the index is uncertain too, even at long wavelengths. In a magnet one shift for all transitions is crude, and those within an ion's own shell, which colour many such crystals, are missing."]}, "run_times": {"this_property": ["HSE06 single point with band energies (10 atoms, 4×4×4 k-mesh, bands at 3 k-points, spin-polarised): 40 s on 16 vCPUs (AMD EPYC).", "r²SCAN+U single point with independent-particle optics, 2 runs (10 atoms, 432 k-points, spin-polarised): 76 s (1 k-point for the optics, 18 empty bands) and 6.5 min (31 empty bands) on 16 vCPUs (AMD EPYC).", "Together these used 2.3 vCPU-hours."]}}